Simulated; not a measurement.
{"formula": "HfNbGa2", "space_group": "Amm2", "property": "electric field gradients and quadrupole couplings", "method": {"name": "r²SCAN", "program": "dft", "known_error": "In our tests on 74 crystals, 83 quadrupole couplings of various elements lay typically 10% from the measured ones, and within 25% four times in five, though small ones can be far off."}, "notes": ["The gradients are for atoms at rest. Vzz is the tensor's principal value of largest size. A coupling is the size of eQVzz/h, for the isotope's tabulated quadrupole moment Q (Stone, IAEA, INDC(NDS)-0833, 2021). A site's number counts its element's sites in the structure's order.", "Spin–orbit coupling is left out, which can move the gradients at and beside Hf. In our tests it moved some heavy elements' by next to nothing, and Bi's in Bi₂Se₃ by over half."], "caution": "Some of these results are doubtful; see the notes after them.", "values": {"sites": {"Hf": {"Vzz_1e21_V_per_m2": 3.34, "asymmetry": 0.43, "isotope": "177Hf", "quadrupole_coupling_size_MHz": 272, "highest_NQR_line_MHz": 57.3}, "Nb": {"Vzz_1e21_V_per_m2": -2.28, "asymmetry": 0.71, "isotope": "93Nb", "quadrupole_coupling_size_MHz": 17.6, "highest_NQR_line_MHz": 2.81}, "Ga1": {"Vzz_1e21_V_per_m2": 1.03, "asymmetry": 0.18, "Vzz_axis": "along a", "isotope": "69Ga", "quadrupole_coupling_size_MHz": 4.25, "highest_NQR_line_MHz": 2.14}, "Ga2": {"Vzz_1e21_V_per_m2": 0.99, "asymmetry": 0.1, "Vzz_axis": "along a", "isotope": "69Ga", "quadrupole_coupling_size_MHz": 4.08, "highest_NQR_line_MHz": 2.04}}}, "structure": {"cell": {"a": 3.792, "b": 3.65, "c": 10.041}, "sites": [["Hf", "2a", 0, 0, 0], ["Nb", "2b", 0.5, 0, 0.3037], ["Ga", "2a", 0, 0, 0.7331], ["Ga", "2b", 0.5, 0, 0.5759]], "relaxed_in": "r²SCAN", "starting_structure": "a calculated one from the Alexandria database"}, "ground_state": {"method": "r²SCAN", "program": "dft", "energy_above_hull_meV_per_atom": 16, "magnetic_order": "none"}, "notes_on_the_results": {"notes": ["By Löwdin's projections, Ga1's p orbital along the axis of Vzz holds 0.77 electrons, and the two across it 0.84 each on average; Ga2's p orbital along the axis of Vzz holds 0.79 electrons, and the two across it 0.86 each on average. These counts move charge from anions to cations, so they compare only between sites with like neighbours, and to about 0.03 electron. In our tests an imbalance of under 0.2 electron followed the gradient poorly.", "At Hf and Nb, a coarser mesh of k-points may change the gradient by up to a quarter, or by 0.04 × 10²¹ V/m² where it is small."]}, "run_times": {"this_property": ["r²SCAN single point with electric field gradients, 2 runs (4 atoms): 25 s (5,760 k-points) and 67 s (14,520 k-points) on 16 vCPUs (AMD EPYC).", "r²SCAN single point (4 atoms, 3,240 k-points): 68 s on 4 vCPUs (AMD EPYC).", "Together these used 29 vCPU-minutes."]}}